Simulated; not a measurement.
{"formula": "Ga2SiSe", "space_group": "I-42d", "property": "point defect", "of": {"defect": "interstitial Se"}, "method": {"name": "HSE06 supercell at one k-point, with the atoms held where r²SCAN left them after a search in PBEsol, and corrected for its size", "program": "VASP 6.6.1, with our DFT code for the band gap and the permittivities, and pydefect 0.10.1 for the correction"}, "notes": ["Charges from 0 to −2 were calculated, in a supercell of 48 atoms whose images lie 10.7 Å apart. There, at one mean-value k-point, away from Γ, VASP relaxed nine defect structures with PBEsol, and then, with r²SCAN, the best at each charge that the defect held. A relaxation stops, often at its first step in the second functional, once it is predicted to gain under 4 meV more in the first or 8 meV in the second, and that gain is counted. One that runs out of steps may have up to 50 meV left. The size correction (after Kumagai and Oba) uses a static permittivity of 14.1 to 14.6 by axis.", "Only its likeliest places were calculated, so a lower one may have been missed. Only the nearest neighbours are listed, so longer bonds may be left out.", "The remaining notes are on the crystal's structure and ground state.", "The gap in r²SCAN is typically 20 to 30% too narrow, by our tests."], "caution": "Some of these results are doubtful; see the notes after them.", "structure": {"cell": {"a": 5.679, "c": 11.481}, "sites": [["Ga", "8d", 0.2233, 0.25, 0.125], ["Si", "4a", 0, 0, 0], ["Se", "4b", 0, 0, 0.5]], "relaxed_in": "r²SCAN", "starting_structure": "a calculated one from the Alexandria database"}, "values": {"host_band_gap_eV": 1.75, "stable_charges": [0, -2], "further_charges_may_be_stable": true, "transition_levels": [{"charges": "0/-2", "above_valence_band_eV": 1.61, "below_conduction_band_eV": 0.14}]}, "ground_state": {"method": "r²SCAN", "program": "our DFT code", "energy_above_hull_meV_per_atom": 37, "magnetic_order": "none"}, "notes_on_the_results": {"notes": ["VASP then ran HSE06 on three of the defect's structures and on the perfect cell, with the atoms held. Those are the states that were stable in r²SCAN or might become so, and the hybrid hasn't tested any other charge. The valence-band top is the perfect cell's highest level, moved by r²SCAN's step from its k-point to the true top, and the gap of 1.8 eV is HSE06's by our DFT code.", "As the Fermi level rises through the gap, the defect's charge goes from 0 to −2. (0/−2) lies 1.61 eV above the valence-band top and 0.14 eV below the conduction-band bottom. It takes more than one electron at once (negative U), and there the charge −1 lies 0.17 eV higher. No positive state was found to be stable in the gap.", "Counting from the valence-band top, the study from r²SCAN's energies, in the same gap, has (0/−2) at 1.51 eV.", "At a charge of −2, it has 3 Ga at 2.39 to 2.49 Å and 1 Se at 2.91 Å. At a charge of 0, it has 1 Si at 2.26 Å and 1 Ga at 2.29 Å, and one Si atom has moved 0.7 Å away from it.", "No run was made at a positive charge, since the search stops where PBEsol shows no level of the defect's own for more holes, so such a state isn't ruled out. That near the conduction-band bottom, and at so high a charge, (0/−2) may not lie in the gap at all, given the error of the correction for the cell's size."], "on_the_method": {"known_error": "This sort of defect wasn't checked systematically, but donors' levels deeper than 0.1 eV were 0.3 eV from measured ones on average, and anion vacancies' 0.5 eV."}}, "run_times": {"this_property": ["Our DFT code, r²SCAN single point (8 atoms, 75 k-points): 6 s on 4 vCPUs (AMD EPYC).", "Our DFT code, HSE06 single point with band energies (8 atoms, 75 k-points, bands at 2 k-points): 37 s on 16 vCPUs (AMD EPYC).", "Our DFT code, r²SCAN single point with band energies (8 atoms, 5×5×5 k-mesh, bands at 4 k-points): 9 s on 4 vCPUs (AMD EPYC).", "Our DFT code, r²SCAN DFPT Γ-point phonons, permittivity and Born charges with their ground state (8 atoms, 147 k-points, further k-points of its own for the field's response): 42 s on 16 vCPUs (AMD EPYC).", "pydefect, finite-size charge corrections, 16 runs: 1 to 7 s each on 4 vCPUs, summing to 44 s.", "Its runs, timed or not, include those on the perfect crystal, and the semilocal search for the defect's structures."]}}